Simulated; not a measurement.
{"formula": "Ca2AsP", "space_group": "P-6m2", "property": "refractive index and optical absorption", "method": {"name": "r²SCAN+rVV10 by independent particles, moved to HSE06's gap, without excitons, local fields, phonons or spin–orbit coupling", "program": "dft", "known_error": "In our tests on 54 crystals with direct gaps over 1.2 eV, it missed the refractive index measured below the gap by 3% on average, while Abbe numbers were about a quarter too high, and absorption near the edge was often only half the measured."}, "notes": ["Local fields, which are strong in a molecule or a molecular ion, would lower the index most along its bonds, and can halve the birefringence."], "caution": "Some of these results are doubtful; see the notes after them.", "structure": {"cell": {"a": 4.532, "c": 11.193}, "sites": [["Ca", "1a", 0, 0, 0], ["Ca", "1d", "1/3", "2/3", 0.5], ["Ca", "2i", "2/3", "1/3", 0.2441], ["As", "2g", 0, 0, 0.3848], ["P", "2h", "1/3", "2/3", 0.1039]], "relaxed_in": "r²SCAN+rVV10", "starting_structure": "a calculated one from the Alexandria database"}, "values": {"refractive_index_at_long_wavelengths": 2.89, "electronic_permittivity": 8.49, "refractive_index_at_589_nm": 3.54, "refractive_index_at_589_nm_by_polarisation": {"across c": 2.89, "along c": 4.85}, "birefringence_at_long_wavelengths": 0.687, "birefringence_at_589_nm": 1.967, "abbe_number": null, "onset_of_direct_absorption_at_1_per_μm_eV": 0.83, "onset_above_band_gap_eV": 0.07, "onset_of_direct_absorption_at_10_per_μm_eV": 2.23, "direct_absorption_at_589_nm_per_μm": 5.2, "efficiency_of_an_ideal_solar_cell_0.5_μm_thick_by_direct_absorption_percent": 21.2}, "ground_state": {"method": "r²SCAN+rVV10", "program": "dft", "energy_above_hull_meV_per_atom": 17, "magnetic_order": "none"}, "notes_on_the_results": {"notes": ["Every transition is moved up by 0.38 eV, which makes the least direct gap 0.77 eV, as in HSE06. That is also its band gap.", "The transition across r²SCAN+rVV10's least direct gap, at Γ, is weak: its Kane energy 2|p|²/m is 0.99 eV, as a mean over polarisations (1.5 across c and 0.00 along c). That is summed over the 2 transitions within about 0.03 eV of the lowest. The first transition at that point whose mean Kane energy is 1 eV or more lies 2.15 eV higher.", "Some polarisation reaches 1 per μm at 0.80 eV, and at 1.23 eV all of them do, a spread of 0.43 eV. By axis, it is first reached at 0.80 eV across c and 1.23 eV along c. In between, the strongest absorption falls back to 1.9 per μm, at 1.22 eV.", "Up to 8 eV, the mean ε₂, smoothed by 0.1 eV, has peaks of 9.7 at 2.5 eV and 11 at 5.5 eV.", "Light of 589 nm lies above the direct gap, so the index there is the real part of a complex one, which we haven't tested and which can change fast with the wavelength. The mean index doesn't rise from 656 nm to 486, where it is 3.27 and 3.15, so it has no Abbe number.", "The mean indices, the absorption, its onsets and the efficiency are from n and k averaged over the three principal polarisations, whose permittivities are the eigenvalues of the complex tensor. The electronic permittivity is the mean of those eigenvalues in the static limit, and so needn't be the mean index squared. At 589 nm the three polarisations have indices of 2.89, 2.89 and 4.85, and coefficients 4πk/λ of 1.9, 1.9 and 12 per μm. Where the polarisations differ much, a real film or powder can be far from their mean, depending on its grains' size and orientation.", "Sunlight (AM1.5G) offers 56.5 mA/cm² above the band gap of 0.77 eV, of which a film 500 nm thick on a mirror, with no reflection at its front, absorbs 47.7. With only the radiative loss of a perfect absorber with that gap, a film's efficiency would be 21.2%.", "Spin–orbit coupling, which is left out, narrows the band gap by 0.06 eV, and may move the onsets by as much.", "The onsets share the error of HSE06's gap. In our tests on 27 semiconductors to which it gave under 1 eV, HSE06 missed the measured gap by 0.2 eV on average.", "The remaining notes are on the crystal's structure and ground state.", "In r²SCAN+rVV10, a gap as narrow as this crystal's is often half the real one, or less."]}, "run_times": {"this_property": ["HSE06 single point with band energies (8 atoms, 108 k-points, bands at 1 k-point): 19 s on 16 vCPUs (AMD EPYC).", "r²SCAN+rVV10 single point with independent-particle optics (8 atoms, 256 k-points, 97 bands, k·p interpolation between the k-points): 60 s on 4 vCPUs (AMD EPYC).", "r²SCAN+rVV10 single point with independent-particle optics (8 atoms, 256 k-points, 1 k-point for the optics, 31 empty bands): 27 s on 4 vCPUs (AMD EPYC).", "Together these used 11 vCPU-minutes."]}}